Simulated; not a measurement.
{"formula": "CuInTe2", "space_group": "I-42d", "property": "an insulator's onset of absorption, refractive index and limiting solar efficiency", "method": {"name": "an absorption spectrum, starting from the crystal as relaxed in r²SCAN+rVV10", "program": "dft", "settings": {"gap": "G0W0", "wavelength": 589, "thickness": 500}, "run_in": "r²SCAN+rVV10", "by_quantity": ["optical gap: r²SCAN+rVV10 with independent particles and G₀W₀'s gap, where absorption reaches 1 per μm", "band gap: G₀W₀ from r²SCAN", "birefringence: r²SCAN+rVV10 with independent particles and G₀W₀'s gap, at long wavelengths; in size", "electronic permittivity: r²SCAN+rVV10 with independent particles and G₀W₀'s gap; a mean over directions", "refractive index: r²SCAN+rVV10 with independent particles and G₀W₀'s gap, at long wavelengths; a mean over directions"], "in_general": "Direct transitions are summed as independent particles, usually on r²SCAN's bands, and all are moved by one shift, to the chosen method's least direct gap. Excitons, local fields, phonons and spin–orbit coupling are left out. G₀W₀'s gap includes the DFT code's correction for its incomplete basis. Abbe numbers are typically a quarter too high, and absorption near the edge is often only half the measured. The DFT code gives the shifted dielectric function and the gap's transitions, from few k-points, since it interpolates by k·p theory. Our own scripts work out the absorption, indices, Kane energy and a film's limiting efficiency under NREL's ASTM G173 spectrum.", "caveats": ["A shift to G₀W₀'s gap, with no excitons to draw the absorption back down, tends to make the index and its dispersion too low, most where the gap is wide."]}, "notes": ["A shift to G₀W₀'s gap, with no excitons to draw the absorption back down, tends to make the index and its dispersion too low, most where the gap is wide. Our tests of the index and the Abbe number were with HSE06's gap."], "caution": "Some of these results are doubtful; see the notes after them.", "structure": {"cell": {"a": 6.199, "c": 12.415}, "sites": [["Cu", "4a", 0, 0, 0], ["In", "4b", 0, 0, 0.5], ["Te", "8d", 0.2156, 0.25, 0.125]], "relaxed_in": "r²SCAN+rVV10", "starting_structure": "a measured one from the Crystallography Open Database"}, "values": {"photon_energy_at_which_absorption_reaches_1_per_μm_in_eV": 1.0, "height_of_the_onset_of_absorption_above_the_band_gap_in_eV": 0.04, "Kane_energy_of_the_transition_across_the_least_direct_gap_in_eV": 8.74, "spread_of_the_onset_of_absorption_between_polarisations_in_eV": 0.05, "absorption_coefficient_at_589_nm_in_per_μm": 18.44, "limiting_solar_efficiency_of_a_film_500_nm_thick_in_%": 29.6, "refractive_index_at_589_nm": 4.14, "refractive_index_at_589_nm_if_that_lies_below_the_direct_gap": null, "long-wave_refractive_index_by_independent_particles": 3.23, "electronic_permittivity_by_independent_particles": 10.41, "birefringence_at_589_nm": 0.074, "birefringence_at_589_nm_if_that_lies_below_the_direct_gap": null, "long-wave_birefringence_by_independent_particles": 0.085, "Abbe_number": null, "band_gap_by_G₀W₀_to_which_the_spectrum_is_moved_in_eV": 0.97}, "notes_on_the_results": {"notes": ["Optical spectrum by independent particles, in the DFT code with r²SCAN+rVV10, without excitons, local fields, phonons or spin–orbit coupling. Every transition is moved up by 0.51 eV, which makes the least direct gap the same as in G₀W₀ from r²SCAN, 0.97 eV. That is also its band gap.", "The transition across r²SCAN+rVV10's least direct gap, at Γ, is allowed: its Kane energy 2|p|²/m is 8.74 eV, as a mean over polarisations (9.1 across c and 7.9 along c). That is summed over the 3 transitions within about 0.03 eV of the lowest.", "Averaged over polarisations, absorption reaches 1 per μm (10⁴ cm⁻¹) at 1.00 eV, which is 0.04 eV above the band gap of 0.97 eV, and 10 per μm at 1.96 eV. At 589 nm (2.10 eV) it is 18 per μm.", "The polarisations' onsets lie close together: their spread, from where one reaches 1 per μm to where all do, is 0.05 eV.", "Up to 8 eV, the mean ε₂ has peaks of 12 at 2.3 eV, 10 at 4.1 eV and 14 at 5.0 eV.", "With the ions held, the mean permittivity is 10.41 in the static limit, for a long-wave index of 3.23 and a birefringence of 0.085. At 589 nm the mean refractive index is 4.14 (4.17 across c and 4.09 along c), with a birefringence of 0.074. That photon's energy lies above the direct gap, so the index there is the real part of a complex one, and can change fast with the wavelength. The mean index doesn't rise from 656 nm to 486, where it is 3.83 and 3.02, so it has no Abbe number.", "Sunlight (AM1.5G) offers 50.0 mA/cm² above the band gap of 0.97 eV, of which a film 500 nm thick on a mirror, with no reflection at its front, absorbs 47.3. With only the radiative loss of a perfect absorber with that gap, the film's efficiency would be 29.6%.", "The shift exceeds the gap that it corrects, so the strength of the absorption near the edge is uncertain.", "The compact d levels of Cu converge very slowly with the basis in GW, so where they form a band edge, the gap rests on the DFT code's correction for that basis, and may be off by a few tenths of an eV."], "on_the_method": {"caveats": ["The compact d levels of Cu converge very slowly with the basis in GW, so where they form a band edge, the gap rests on the DFT code's correction for that basis, and may be off by a few tenths of an eV."]}}, "run_times": {"this_calculation": ["G₀W₀@r²SCAN quasiparticle energies with their ground state (8 atoms, 32 k-points, 606 bands, 100 eV screening cutoff): 7.8 min on 4 vCPUs (Intel Xeon).", "G₀W₀@r²SCAN quasiparticle energies with their ground state (8 atoms, 75 k-points, 606 bands, 100 eV screening cutoff): 9.3 min on 16 vCPUs (AMD EPYC).", "G₀W₀@r²SCAN quasiparticle energies without the basis correction, with their ground state (8 atoms, 75 k-points, 606 bands, 100 eV screening cutoff): 2.0 min on 16 vCPUs (Intel Xeon).", "G₀W₀@r²SCAN quasiparticle energies with the basis correction, with their ground state (8 atoms, 75 k-points, 374 bands, 100 eV screening cutoff): 1.8 min on 16 vCPUs (Intel Xeon).", "r²SCAN+rVV10 single point with band energies (8 atoms, 5×5×5 k-mesh, bands at 15 k-points): 24 s on 4 vCPUs (Intel Xeon).", "r²SCAN+rVV10 single point with independent-particle optics (8 atoms, 147 k-points, 43 empty bands, k·p interpolation between the k-points): 3.2 min on 4 vCPUs (Intel Xeon).", "r²SCAN+rVV10 single point with independent-particle optics (8 atoms, 147 k-points, 1 k-point for the optics, 11 empty bands): 51 s on 4 vCPUs (Intel Xeon).", "Together these used 4.3 vCPU-hours."]}}